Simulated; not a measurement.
{"formula": "Sr3Ti2O7", "space_group": "I4/mmm", "property": "point defect", "of": {"defect": "N on O's site", "site": ["O", "8g", 0, 0.5, 0.0961]}, "method": {"name": "r²SCAN supercell at one k-point, searched from several starting structures in PBEsol, relaxed in VASP, given its energies by single points in our DFT code, corrected for its size, and set against HSE06's band edges, with VASP's changes of energy in a larger supercell of 240 atoms", "program": "VASP 6.6.1 for the supercells' structures, with our DFT code for their energies, our DFT code for the band edges and the permittivity, and pydefect 0.10.1 for the correction", "known_error": "Twenty-four acceptors' levels were 0.26 eV from measured ones on average, and mostly too deep; formation energies were 0.5 eV off for Schottky and Frenkel pairs, nearly all in halides, and a like calculation of neutral oxygen vacancies was 0.8 eV off; those tests had no larger supercell, with which 21 acceptors' error fell from 0.22 to 0.16 eV. All those tests but the oxygen vacancies' had VASP's energies for the supercells, and not our DFT code's. The cells weren't relaxed again in our DFT code, which would usually change the energies only slightly. A capture's relaxation and emission peak are more sensitive to that."}, "notes": ["The remaining notes are on the crystal's structure and ground state.", "The gap in r²SCAN is typically 20 to 30% too narrow, by our tests."], "caution": "Some of these results are doubtful; see the notes after them.", "values": {"host_band_gap_eV": 3.44, "stable_charges": null, "transition_levels": [{"charges": "+3/+2", "above_valence_band_eV": 1.22, "below_conduction_band_eV": 2.22}, {"charges": "+2/+1", "above_valence_band_eV": null, "below_conduction_band_eV": null}, {"charges": "+1/-1", "above_valence_band_eV": null, "below_conduction_band_eV": null}], "formation_energy_with_fermi_level_at_valence_band_top_eV": {"+3": -2.58, "+2": -1.36, "+1": null, "0": 2.13, "-1": 3.67}, "formation_energy_with_fermi_level_in_mid_gap_eV": null, "growth_for_these_energies": {"favours_the_defect": "most", "chemical_potentials_from_elements_at_0_K_eV": {"N": -1.03, "O": -4.18}, "in_equilibrium_with": ["N₂ gas at 1000 K and 1 bar", "solid Sr₂TiO₄ from the Materials Project", "solid TiN from the Materials Project"]}, "unpaired_electrons": {"+3": 2, "+2": 1, "+1": 0, "-1": 0}, "capture_of_a_carrier": {"charge_before": 0, "captures": "electron", "zero_phonon_line_eV": 1.9, "relaxation_energy_eV": null, "mean_phonon_energy_meV": null, "huang_rhys_factor": null, "classical_barrier_to_nonradiative_capture_eV": null, "emission_peak_if_radiative_eV": null, "emission_width_at_300_K_eV": null}}, "structure": {"cell": {"a": 3.902, "c": 20.343}, "sites": [["Sr", "2a", 0, 0, 0], ["Sr", "4e", 0, 0, 0.1843], ["Ti", "4e", 0, 0, 0.4024], ["O", "2b", 0, 0, 0.5], ["O", "4e", 0, 0, 0.3064], ["O", "8g", 0, 0.5, 0.0961]], "relaxed_in": "r²SCAN", "starting_structure": "a measured one from the Crystallography Open Database"}, "ground_state": {"method": "r²SCAN", "program": "our DFT code", "energy_above_hull_meV_per_atom": 0, "magnetic_order": "none"}, "notes_on_the_results": {"notes": ["Charges from +3 to −1 were calculated, in a supercell of 108 atoms whose images lie 11.7 Å apart. There, at one mean-value k-point, away from Γ, VASP relaxed 63 defect structures with PBEsol, and then, with r²SCAN, the best at each charge that the defect held. A relaxation stops, often at its first step in the second functional, once it is predicted to gain under 4 meV more in the first or 8 meV in the second, and that gain is counted. One that runs out of steps may have up to 50 meV left. The size correction (after Kumagai and Oba) uses a static permittivity of 28 to 183 by axis. Each of three sites of O had its own search through the charges. The numbers here are for the site O3, on which the defect costs least in r²SCAN, to within 0.05 eV, at a charge of +2.", "Aligned by the mean electrostatic potential, HSE06's valence-band top lies 0.71 eV below r²SCAN's, and its conduction-band bottom 0.41 eV above r²SCAN's, whose gap is 2.33 eV with the supercell's settings. Unless it is said below, a deep level stays put while those edges move, so its depth changes by that edge's shift.", "The formation energies and levels are from single points in our DFT code with r²SCAN, at the same k-point, on the structures that VASP relaxed: the perfect cell's and the defect's at charges of +3, +2, +1, 0 and −1. The elements' energies are our DFT code's too, as the chemical potentials are. The structures, the spins, the orbitals that decide which states count, the changes in the larger supercell and the relaxation that follows a capture are VASP's. So are r²SCAN's own gap and band edges above. Any other structure's energy is VASP's, plus the two codes' difference at the nearest of those charges.", "With r²SCAN, VASP also relaxed the states that are stable or nearly so in a larger supercell, of 240 atoms whose images lie 15.3 Å apart, and corrected them likewise. That changed their energies by +0.08 eV at +3, +0.04 eV at +2, +0.01 eV at +1, −0.02 eV at 0 and −0.04 eV at −1. The results include those changes, while the structures, the relaxation that follows a capture and any other state's energy are the first cell's. Counting from the valence-band top, the first cell alone gave (+3/+2) at 1.26 eV; (+2/−1) at 1.70 eV. Not all of that is settled.", "At a charge of −1, it has 2 Ti at 1.88 Å and 2 Sr at 2.68 Å, where O had 2 Ti at 1.95 Å and 2 Sr at 2.65 Å. At a charge of +2, with one unpaired electron and 78% of the atoms' spin on one N and one O, it has 1 O at 1.36 Å, 2 Ti at 2.05 to 2.14 Å and 2 Sr at 2.82 Å, where O had 2 Ti at 1.95 Å and 2 Sr at 2.65 Å, and one O atom has moved 1.3 Å towards the defect's site. At a charge of +3, with two unpaired electrons and 76% of the atoms' spin on one N and one O, it has 1 O at 1.28 Å, where O had 2 Ti at 1.95 Å and 2 Sr at 2.65 Å (of which 2 Sr are now 3.04 Å away and 2 Ti are now 2.18 to 2.23 Å away), and lies 0.5 Å off the site, and one O atom has moved 1.2 Å towards the defect's site.", "At a charge of 0 the defect can capture an electron from the conduction-band bottom, which frees 1.90 eV. The energy that the atoms then give to phonons is too sensitive to the small forces that were left on the initial structure, so it isn't given, and nor is what follows from it. Any error in HSE06's gap passes into these energies. This capture is at the level (0/−1), 1.54 eV above the valence-band top and 1.90 eV below the conduction-band bottom. That isn't among the levels above, since the state at a charge of 0 misses being stable by 0.14 eV where it comes nearest. In that state, with one unpaired electron and 56% of the atoms' spin on one N, it has 2 Ti at 1.97 Å and 2 Sr at 2.68 Å, where O had 2 Ti at 1.95 Å and 2 Sr at 2.65 Å.", "The levels on the other sites are only for information, and are from r²SCAN's energies in the first supercell, counted from HSE06's valence-band top. On O2 it costs 0.15 eV more in mid-gap, and has (+3/−1) at 1.69 eV. On O1 it costs 0.18 eV more in mid-gap, and has (+3/+2) at 1.40 eV; (+2/+1) at 1.61 eV; (+1/0) at 1.70 eV; (0/−1) at 1.72 eV.", "The closed shell at a charge of +1 came out unstable beside a stable open one, from whose structure it wasn't started. So a lower form or spin of it may have been missed, and its energy and levels aren't settled. That charge may be the lowest in mid-gap, so the energy there isn't settled.", "These numbers aren't settled, and are only for information. The charges that came out stable are +3, +2 and −1. With the Fermi level at the valence-band top, the formation energy came out at 0.51 eV at a charge of +1. Counted from the valence-band top, the runs put the level (+2/−1) at 1.68 eV. In mid-gap the formation energy came out at 1.95 eV.", "N₂ and O₂ are taken as no richer than at 1000 K and 1 bar, and all else is at 0 K. With the Fermi level less than 0.86 eV above the valence-band top its energy is below zero, so it would form until it had pushed the Fermi level back.", "Its structure at a charge of +1 isn't described here, and may differ by bonds that are broken or made. No charge more positive than +3 was calculated, though it may reach one, so a level may be missing, and the formation energy too high. Each charge's spin was chosen at a k-point that splits degenerate levels, and in PBEsol unless another came close there, so a higher one may be the true one. Only the nearest neighbours are listed, so longer bonds may be left out. An element's sites are numbered in the order in which the structure lists them. In such a compound of Ti, HSE06's gap may be too wide as well as too narrow, and the levels' depths err with it. The edges' error also passes into the formation energies of charged states, and of those with a shallow or localised carrier."]}, "run_times": {"this_property": ["Our DFT code, r²SCAN single point, 7 runs: from 7 s (12 atoms, 64 k-points) to 3.0 min (108 atoms, 1 k-point, spin-polarised) on 4 vCPUs, summing to 12 min.", "Our DFT code, HSE06 single point with band energies (12 atoms, 64 k-points, bands at 4 k-points): 12 min on 16 vCPUs (AMD EPYC).", "Our DFT code, r²SCAN single point with band energies (12 atoms, 144 k-points, bands at 4 k-points): 9 s on 4 vCPUs (AMD EPYC).", "Our DFT code, r²SCAN DFPT Γ-point phonons, permittivity and Born charges with their ground state (12 atoms, 100 k-points, further k-points of its own for the field's response): 16 s on 16 vCPUs (AMD EPYC).", "pydefect, finite-size charge corrections, 74 runs: 2 to 5 s each on 4 vCPUs, summing to 3.9 min.", "Its runs, timed or not, include those on the perfect crystal, and any on an element, but not those behind its hull of competing phases."]}}